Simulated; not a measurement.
{"formula": "Y4CoPd3", "space_group": "Pmm2", "property": "magnetic moments under pressure", "method": {"name": "r²SCAN, from cells of slightly less and more volume with the shape and atoms relaxed, at 0 K", "program": "dft", "known_error": "In our tests of r²SCAN on three strongly magnetic metals, the net moment's fall with pressure was within 12% of the measured one in two of them, but three times too small in YFe₂, and in 29 crystals whose d ln m/d ln V was 1 or more, another meta-GGA found no magnetic order in half, and typically differed by a factor of two in the rest."}, "notes": ["The remaining notes are on the crystal's structure and ground state.", "r²SCAN puts the magnetic metals Cr, Fe and Co too low in energy beside many of their compounds, so one that has been made can seem unstable, most of all where that element is among its competing phases.", "r²SCAN can give a metal moments that are too large, or that the real one lacks, and can choose the wrong order."], "values": {"log_moment_slope_with_log_volume": 1.87, "hydrostatic_bulk_modulus_GPa": 78.6}, "structure": {"cell": {"a": 3.735, "b": 4.505, "c": 10.394}, "sites": [["Y", "1a", 0, 0, 0], ["Y", "1b", 0, 0.5, 0.2696], ["Y", "1c", 0.5, 0, 0.4992], ["Y", "1d", 0.5, 0.5, 0.7839], ["Pd", "1a", 0, 0, 0.7191], ["Pd", "1b", 0, 0.5, 0.5517], ["Pd", "1c", 0.5, 0, 0.2176], ["Co", "1d", 0.5, 0.5, 0.058]], "relaxed_in": "r²SCAN", "starting_structure": "a guess, made by putting other elements into a known structure and scaling its cell"}, "ground_state": {"method": "r²SCAN", "program": "dft", "energy_above_hull_meV_per_atom": 47, "magnetic_order": "antiferromagnetic"}, "notes_on_the_results": {"notes": ["With 2% less and more volume (steps of 0.02 in ln V), and the shape and atoms relaxed, in the same magnetic order, the pressure changes by +1.62 and −1.52 GPa, which is a bulk modulus of 78.6 GPa. Each 1% of volume changes a by 0.55%, b by 0.11% and c by 0.33%.", "The integral of the spin density's size, which is 0.32 μB per atom, changes by −3.85% when squeezed and by +3.61% when stretched, so d ln m/d ln V is 1.87."]}, "run_times": {"this_property": ["r²SCAN relaxation in a fixed cell, 6 runs (16 atoms, 252 k-points, spin-polarised): from 44 s (2 steps) to 2.8 min (4 steps) on 16 vCPUs, summing to 10 min."]}}